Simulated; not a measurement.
{"material": "I4₁/amd Sn(100) on P6₃/mmc MnSb(10-10)", "family": "joints between two conductors", "design": {"substrate": "MnSb", "film": "Sn", "fit": 1}, "method": "One abrupt interface between two stoichiometric slabs in vacuum, at 0 K, with the film strained to the substrate. Indices are on the axes of each space group's standard setting. Each crystal was relaxed beforehand in r²SCAN+rVV10 in VASP. The learned potential PET-MAD ranked its faces and endings, and with D3 chose the arrangement, and but for magnetic metals and some other magnets set the film's thinning and inner displacements and each slab's far face, which DFT holds as they are. r²SCAN+rVV10 in our DFT code (PAW, 480 eV, dipole correction) relaxed up to 6 Å on each side of the interface, and the same atoms of each slab alone, for up to three pairs of endings. The values are those of the pair with the highest work of separation less the cost of its two cuts, which is the potential's less what the bare slabs gain in DFT.", "check_against_measurements": {"summary": "The works were compared with published values for 30 pairs. The 6 pairs of solid elements, whose values rest on estimated surface energies, were 0.27 J/m² off (root mean square), but the 24 of a metal on a carbide, nitride or boride, mostly measured as liquid drops and then raised by 28% (the median by which the solid metals' calculated surface energies exceed their liquids' measured surface tensions), were 1.3 J/m² too high on average, and their differences hardly beat predicting none (1.15 against 1.26 J/m²). The work functions of 41 faces, nearly all of elements, were 0.31 eV off, and 0.11 eV too low on average. Works between other compounds, and the distance, are unchecked. About a fifth of the library was added after this comparison: most of its magnets, ordered alloys and semimetals, every crystal of over 24 atoms, and those with Pr, Nd or a noble gas.", "properties": {"work of separation": {"bar": "missed, with an error in a change of 1.18 J/m², against a bar of 0.45 and 1.44 for predicting no change", "least_change_taken_as_resolved": "1.45 J/m²"}, "contact potential": {"bar": "missed, with an error in a change of 0.41 eV, against a bar of 0.30 and 0.82 for predicting no change", "least_change_taken_as_resolved": "0.45 eV"}}}, "warnings": ["r²SCAN often makes a magnetic metal's moments too large, as it may MnSb's.", "Nothing tests how far the two crystals would react in time, or whether this interface could be grown. Other faces, endings or oxygen contents can give very different values."], "caution": "Some of these results are doubtful; see the notes after them.", "substrate": {"formula": "MnSb", "space_group": "P6_3/mmc", "lattice_lengths_A": [4.125, 4.125, 5.763], "face": "(10-10)", "cells_in_the_ending": 1, "outer_planes_before_relaxing": "Sb, Mn₂ at 1.2 Å, Sb at 2.4 Å", "on_the_relaxed_bare_face": "each element's outermost atom lies at a depth of 0.0 Å for Sb and 1.2 Å for Mn", "bare_work_function_eV": 4.68}, "film": {"formula": "Sn", "space_group": "I4_1/amd", "lattice_lengths_A": [5.836, 5.836, 3.185], "face": "(100)", "cells_in_the_ending": 1, "outer_planes_before_relaxing": "Sn₂, Sn₂ at 2.9 Å", "note": "The lattice lengths are the unstrained crystal's, and the bare levels the strained film's.", "bare_work_function_eV": 4.06}, "fit": "4 cells of Sn(100) on 3 of MnSb(10-10), with [010] along [0001], in 71.3 Å² and 80 atoms; the film is strained by −1.3% and −2.9% in the plane and +1.3% along its normal", "values": {"work_of_separation_J_per_m2": 0.96, "shortest_distance_across_A": 2.73, "contact_potential_eV": -0.62}, "standard_errors": {}, "definitions": {"work_of_separation_J_per_m2": "The energy to part the interface into two relaxed slabs, with the film still strained.", "shortest_distance_across_A": "The shortest distance between an atom of the substrate and one of the film.", "contact_potential_eV": "The film's work function less the substrate's, on the bare faces that join."}, "search": ["the learned potential PET-MAD, with D3's dispersion, relaxed 32 placings, and has a work of separation of 1.55 J/m² for this one", "MnSb ends, before relaxing and in one cell of its face, in Sb, Mn₂ at 1.2 Å, Sb at 2.4 Å", "Sn ends, before relaxing and in one cell of its face, in Sn₂, Sn₂ at 2.9 Å", "the potential has no spin, and was given V in place of Mn", "in the search, magnetic MnSb kept its bulk's structure throughout"], "other_endings": [], "bonding": "shortest distance across 2.73 Å (Sn–Mn, the film's atom first); contacts within 1.17 times their covalent radii and 0.7 Å of both atoms' shortest: Sn–Mn 8.4 per nm² at 2.73–2.87 Å, Sn–Sb 4.2 per nm² at 2.96–3.04 Å", "magnetism": ["bulk MnSb is ferromagnetic, with 3.8 µB on Mn and 3.7 µB for each formula unit, which came lowest from 6 collinear starts in VASP's r²SCAN before it was relaxed, by 80 meV for each magnetic atom; longer and non-collinear orders weren't tried, and the real crystal's may differ", "in our DFT code's spheres, which differ from VASP's, its magnetic atoms nearest the interface have 3.7 to 3.9 µB on Mn, against 4.0 µB on Mn at the bare face; inside the slab they have 3.8 µB on Mn", "with spins started as in the bulk, the joined cell has 88.1 µB, and its parts 89.6"], "moments_of_the_structures_atoms_bohr_magnetons": [-0.22, 4.01, 4.01, -0.17, -0.17, 3.81, 3.81, -0.17, -0.17, 3.82, 3.84, -0.16, -0.16, 3.92, 3.78, -0.12, -0.23, 4.01, 4.01, -0.17, -0.17, 3.81, 3.81, -0.17, -0.17, 3.79, 3.8, -0.16, -0.17, 3.73, 3.74, -0.13, -0.22, 4.01, 4.01, -0.17, -0.17, 3.81, 3.81, -0.17, -0.17, 3.83, 3.84, -0.17, -0.16, 3.69, 3.69, -0.11, -0.01, 0.0, -0.0, -0.0, -0.01, -0.01, 0.0, 0.01, -0.01, 0.0, -0.0, -0.0, -0.01, -0.0, 0.0, -0.06, -0.01, 0.0, 0.0, -0.0, -0.01, -0.0, 0.01, -0.06, -0.01, -0.0, -0.0, -0.01, -0.01, -0.0, 0.01, -0.05], "structure": {"cell_A": [[0.0, 5.763, 0.0], [-12.374, 0.0, 0.0], [0.0, 0.0, 38.4]], "symbols": "Sb Mn Mn Sb Sb Mn Mn Sb Sb Mn Mn Sb Sb Mn Mn Sb Sb Mn Mn Sb Sb Mn Mn Sb Sb Mn Mn Sb Sb Mn Mn Sb Sb Mn Mn Sb Sb Mn Mn Sb Sb Mn Mn Sb Sb Mn Mn Sb Sn Sn Sn Sn Sn Sn Sn Sn Sn Sn Sn Sn Sn Sn Sn Sn Sn Sn Sn Sn Sn Sn Sn Sn Sn Sn Sn Sn Sn Sn Sn Sn", "substrate_atoms": 48, "positions_from_the_learned_potential_A": [[-8.25, 1.44, 6.87], [-6.19, 0.0, 8.06], [-6.19, 2.88, 8.06], [-4.12, 4.32, 9.25], [-6.19, 1.44, 10.44], [-4.12, 0.0, 11.63], [-4.12, 2.88, 11.63], [-6.19, 4.32, 12.82], [-8.25, 1.44, 14.01], [-6.19, 0.0, 15.2], [-6.19, 2.88, 15.2], [-4.12, 4.32, 16.4], [-6.19, 1.44, 17.59], [-8.25, 0.0, 18.78], [-8.25, 2.88, 18.78], [-6.19, 4.32, 19.97], [-4.12, 1.44, 6.87], [-2.06, 0.0, 8.06], [-2.06, 2.88, 8.06], [-0.0, 4.32, 9.25], [-2.06, 1.44, 10.44], [-0.0, 0.0, 11.63], [-0.0, 2.88, 11.63], [-2.06, 4.32, 12.82], [-4.12, 1.44, 14.01], [-2.06, 0.0, 15.2], [-2.06, 2.88, 15.2], [-0.0, 4.32, 16.4], [-2.06, 1.44, 17.59], [-4.12, 0.0, 18.78], [-4.12, 2.88, 18.78], [-2.06, 4.32, 19.97], [-12.37, 1.44, 6.87], [-10.31, 0.0, 8.06], [-10.31, 2.88, 8.06], [-8.25, 4.32, 9.25], [-10.31, 1.44, 10.44], [-8.25, 0.0, 11.63], [-8.25, 2.88, 11.63], [-10.31, 4.32, 12.82], [-12.37, 1.44, 14.01], [-10.31, 0.0, 15.2], [-10.31, 2.88, 15.2], [-8.25, 4.32, 16.4], [-10.31, 1.44, 17.59], [0.0, 0.0, 18.78], [0.0, 2.88, 18.78], [-10.31, 4.32, 19.97], [-3.82, 2.48, 31.53], [-1.67, 5.36, 31.53], [-2.3, 5.35, 28.59], [-3.16, 2.47, 28.59], [-3.75, 2.42, 25.65], [-1.64, 5.31, 25.63], [-2.05, 1.95, 23.06], [-2.96, 4.81, 22.83], [-6.91, 2.48, 31.53], [-4.76, 5.36, 31.53], [-5.4, 5.35, 28.59], [-6.26, 2.47, 28.59], [-6.73, 2.47, 25.6], [-4.8, 5.33, 25.59], [-6.02, 5.57, 22.64], [-4.25, 1.59, 21.07], [-10.01, 2.48, 31.53], [-7.85, 5.36, 31.53], [-8.49, 5.35, 28.59], [-9.35, 2.47, 28.59], [-9.96, 2.47, 25.6], [-7.88, 5.46, 25.72], [-8.3, 3.51, 23.27], [-8.21, 1.47, 21.13], [-0.72, 2.48, 31.53], [-10.95, 5.36, 31.53], [-11.58, 5.35, 28.59], [-0.07, 2.47, 28.59], [-0.58, 2.44, 25.64], [-10.98, 5.38, 25.49], [-10.31, 0.01, 22.56], [-0.0, 1.49, 21.07]], "relaxed_positions_A": [[-8.25, 1.44, 6.87], [-6.19, 0.0, 8.06], [-6.19, 2.88, 8.06], [-4.12, 4.32, 9.25], [-6.19, 1.44, 10.44], [-4.12, 0.0, 11.63], [-4.12, 2.88, 11.63], [-6.19, 4.32, 12.82], [-8.25, 1.44, 14.01], [-6.21, 0.0, 15.22], [-6.19, 2.89, 15.22], [-4.12, 4.35, 16.36], [-6.19, 1.45, 17.62], [-8.26, -0.02, 18.84], [-8.24, 2.85, 18.85], [-6.11, 4.24, 19.96], [-4.12, 1.44, 6.87], [-2.06, 0.0, 8.06], [-2.06, 2.88, 8.06], [0.0, 4.32, 9.25], [-2.06, 1.44, 10.44], [0.0, 0.0, 11.63], [0.0, 2.88, 11.63], [-2.06, 4.32, 12.82], [-4.12, 1.44, 14.01], [-2.06, 0.01, 15.18], [-2.07, 2.89, 15.19], [-0.0, 4.32, 16.36], [-2.06, 1.43, 17.56], [-4.15, 0.04, 18.74], [-4.05, 2.93, 18.7], [-2.04, 4.5, 19.92], [-12.37, 1.44, 6.87], [-10.31, 0.0, 8.06], [-10.31, 2.88, 8.06], [-8.25, 4.32, 9.25], [-10.31, 1.44, 10.44], [-8.25, 0.0, 11.63], [-8.25, 2.88, 11.63], [-10.31, 4.32, 12.82], [-12.37, 1.44, 14.01], [-10.3, -0.01, 15.22], [-10.31, 2.88, 15.22], [-8.25, 4.31, 16.44], [-10.3, 1.44, 17.62], [0.03, 0.01, 18.69], [-0.07, 2.9, 18.71], [-10.4, 4.17, 19.97], [-3.85, 2.42, 31.54], [-1.7, 5.3, 31.54], [-2.33, 5.3, 28.6], [-3.2, 2.42, 28.6], [-3.74, 2.34, 25.61], [-1.64, 5.26, 25.59], [-2.04, 2.07, 23.05], [-2.88, 4.9, 22.81], [-6.94, 2.42, 31.54], [-4.79, 5.3, 31.54], [-5.43, 5.3, 28.6], [-6.29, 2.42, 28.6], [-6.73, 2.44, 25.58], [-4.76, 5.23, 25.58], [-5.99, 5.57, 22.65], [-4.28, 1.66, 21.1], [-10.04, 2.42, 31.54], [-7.89, 5.3, 31.54], [-8.52, 5.3, 28.6], [-9.38, 2.42, 28.6], [-9.93, 2.41, 25.56], [-7.87, 5.44, 25.7], [-8.3, 3.54, 23.32], [-8.22, 1.45, 21.3], [-0.76, 2.42, 31.54], [-10.98, 5.3, 31.54], [-11.61, 5.3, 28.6], [-0.1, 2.42, 28.6], [-0.58, 2.39, 25.62], [-10.97, 5.32, 25.47], [-10.4, -0.09, 22.52], [0.03, 1.52, 21.07]], "largest_force_eV_per_A": 0.048}, "notes_on_the_results": {"warnings": ["The joined cell has rearranged, moving an atom of Sn in Sn by 2.7 Å, and another search could end elsewhere.", "The crystals have begun to react or mix, and the values include that. These atoms have lost at least half of their shortest bonds to their own crystal, and are bonded to the other: 1 Sn of Sn (from Sn to Mn)."]}, "run_times": ["structure search with the learned potential PET-MAD and D3 (80 atoms): 153 s on 16 vCPUs (Intel Xeon).", "r²SCAN+rVV10 relaxation of a slab in our DFT code, 3 runs (32 to 80 atoms): 54 to 790 s each on 16 vCPUs (AMD EPYC).", "r²SCAN+rVV10 single point of a slab in our DFT code (80 atoms): 178 s on 60 vCPUs (AMD EPYC).", "r²SCAN+rVV10 single point of a slab in our DFT code, 2 runs (32 to 48 atoms): 27 to 81 s each on 16 vCPUs (AMD EPYC, Intel Xeon)."]}